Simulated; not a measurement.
{"formula": "CsAgPb2Br6", "space_group": "R3", "property": "Bader charges", "method": {"name": "r²SCAN+rVV10, with Bader's analysis of the density", "program": "our DFT code", "known_error": "In our tests on over 100 crystals, our DFT code's and VASP's mean charges of an element differed by 0.01 e in the median, and by about 0.3 e at most, in perchlorates, where our DFT code's match a calculation with all the electrons."}, "notes": ["A Bader charge is not an oxidation state: in a salt it's usually smaller, and in an alloy it also counts how the atoms share the space.", "Our own script averages the atoms' charges, and gives any maximum of the density on a bond between two like atoms of a non-metal or metalloid to those atoms.", "The values leave out spin–orbit coupling.", "The remaining notes are on the crystal's structure and ground state.", "r²SCAN+rVV10 puts Cu's and Ag's filled d levels too high, so such a compound's gap is typically 1 to 2 eV too narrow, and can close.", "With spin–orbit coupling a gap in r²SCAN+rVV10 is usually too narrow, so it needn't be nearer the real one than the gap without."], "structure": {"cell": {"a": 7.73, "c": 20.758}, "sites": [["Cs", "3a", 0, 0, 0], ["Ag", "3a", 0, 0, 0.4588], ["Pb", "3a", 0, 0, 0.2625], ["Pb", "3a", 0, 0, 0.7816], ["Br", "9b", 0.004, 0.3268, 0.527], ["Br", "9b", 0.013, 0.564, 0.0301]], "relaxed_in": "r²SCAN+rVV10", "starting_structure": "a calculated one from the Alexandria database"}, "values": {"mean_charges_e": {"Cs": 0.86, "Ag": 0.55, "Pb": 1.2, "Br": -0.63}, "mean_basin_volumes_Å3": {"Cs": 40.8, "Ag": 21.7, "Pb": 25.7, "Br": 39.9}}, "ground_state": {"method": "r²SCAN+rVV10", "program": "our DFT code", "energy_above_hull_meV_per_atom": 81, "magnetic_order": "none"}, "notes_on_the_results": {"notes": ["The remaining notes are on the crystal's structure and ground state.", "The crystal's relaxation began in space group P1 with 10 atoms in the primitive cell, and ended within 0.03 Å of the higher symmetry of space group R3."]}, "run_times": {"this_property": ["Our DFT code, r²SCAN+rVV10 single point with Bader charges (10 atoms, 5×5×5 k-mesh): 31 s on 16 vCPUs (Intel Xeon)."]}}